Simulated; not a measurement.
{"formula": "Y4SnTe3", "space_group": "Cmmm", "property": "Bader charges", "method": {"name": "r²SCAN+rVV10, with Bader's analysis of the density", "program": "our DFT code", "known_error": "In our tests on over 100 crystals, our DFT code's and VASP's mean charges of an element differed by 0.01 e in the median, and by about 0.3 e at most, in perchlorates, where our DFT code's match a calculation with all the electrons."}, "notes": ["Sites are numbered by element in the order of the structure's list, and are given only where an element's atoms differ by 0.05 e or more.", "A Bader charge is not an oxidation state: in a salt it's usually smaller, and in an alloy it also counts how the atoms share the space.", "Our own script averages the atoms' charges, and gives any maximum of the density on a bond between two like atoms of a non-metal or metalloid to those atoms.", "Electrons between the atoms, as in an electride, count as an atom's unless the density has a maximum there.", "The values leave out spin–orbit coupling."], "values": {"mean_charges_e": {"Y": 1.67, "Sn": -2.06, "Te": -1.53}, "charges_of_unlike_sites_e": {"Te1": -1.49, "Te2": -1.56}, "mean_basin_volumes_Å3": {"Y": 17.3, "Sn": 41.9, "Te": 41.3}}, "structure": {"cell": {"a": 8.735, "b": 12.336, "c": 4.359}, "sites": [["Y", "4g", 0.2615, 0, 0], ["Y", "4j", 0, 0.2568, 0.5], ["Sn", "2c", 0.5, 0, 0.5], ["Te", "2d", 0, 0, 0.5], ["Te", "4e", 0.25, 0.25, 0]], "relaxed_in": "r²SCAN+rVV10", "starting_structure": "a calculated one from the Alexandria database"}, "ground_state": {"method": "r²SCAN+rVV10", "program": "our DFT code", "energy_above_hull_meV_per_atom": 4, "magnetic_order": "none"}, "run_times": {"this_property": ["Our DFT code, r²SCAN+rVV10 single point with Bader charges (8 atoms, 384 k-points): 13 s on 16 vCPUs (AMD EPYC)."]}}